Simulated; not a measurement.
{"formula": "TaNi9Si2", "space_group": "P4/mmm", "property": "plasma frequency and Fermi velocity", "method": {"name": "r²SCAN", "program": "The DFT code and BoltzTraP2 26.3.1", "known_error": "In our tests on 28 metals, its plasma frequencies missed the measured ones by 13% in the median and were mostly too high, most of all in the magnets Fe and FeSn, at 1.7 and 2.6 times the measured."}, "notes": ["BoltzTraP2 interpolated the bands from 164 irreducible k-points. The sums over the Fermi surface are at 300 K, without spin–orbit coupling. The plasma frequency is Drude's, unscreened. All electrons are taken to have one mean free path λ, which isn't calculated. Correlations that make electrons heavier are left out."], "values": {"plasma_frequency_eV": 2.28, "rms_fermi_velocity_1e5_m_per_s": 2.63, "resistivity_times_mean_free_path_1e-16_ohm_m2": 26.3, "lowest_plasma_frequency_eV": 1.23, "highest_plasma_frequency_eV": 2.65, "resistivity_times_mean_free_path_along_best_axis_1e-16_ohm_m2": 19.8, "resistivity_times_mean_free_path_along_worst_axis_1e-16_ohm_m2": 75.3}, "structure": {"cell": {"a": 3.542, "c": 10.473}, "sites": [["Ta", "1a", 0, 0, 0], ["Ni", "1c", 0.5, 0.5, 0], ["Ni", "2e", 0, 0.5, 0.5], ["Ni", "2h", 0.5, 0.5, 0.3379], ["Ni", "4i", 0, 0.5, 0.1757], ["Si", "2g", 0, 0, 0.3409]], "relaxed_in": "r²SCAN", "starting_structure": "a calculated one from the Alexandria database"}, "ground_state": {"method": "r²SCAN", "program": "dft", "energy_above_hull_meV_per_atom": 14, "magnetic_order": "none"}, "notes_on_the_results": {"notes": ["The plasma frequency is 2.65 eV in the ab plane and 1.23 along c, with a root mean square of 2.28. On their own k-mesh, these sums have 0.32 states per eV and atom at the Fermi level.", "The resistivity times λ is 19.8 × 10⁻¹⁶ Ω m² in the ab plane and 75.3 along c, with a harmonic mean of 26.3."]}, "run_times": {"this_property": ["r²SCAN single point with band energies (12 atoms, 324 k-points, bands at 72 k-points): 19 s on 4 vCPUs (AMD EPYC).", "r²SCAN single point with band energies, 2 runs (12 atoms, 324 k-points): 9 s (bands at 164 k-points) and 19 s (bands at 320 k-points) on 16 vCPUs (AMD EPYC).", "BoltzTraP2, band interpolation and Boltzmann transport, 2 runs (12 atoms, 8 bands): 3 s (72 irreducible k-points) and 3 s (164 irreducible k-points) on 4 vCPUs (Intel Xeon).", "Together these used 9.1 vCPU-minutes."]}}